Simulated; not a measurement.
{"formula": "BaLa2In2S7", "space_group": "Pbam", "property": "Bader charges", "method": {"name": "r²SCAN, with Bader's analysis of the density", "program": "our DFT code", "known_error": "In our tests on over 100 crystals, our DFT code's and VASP's mean charges of an element differed by 0.01 e in the median, and by about 0.3 e at most, in perchlorates, where our DFT code's match a calculation with all the electrons."}, "notes": ["Sites are numbered by element in the order of the structure's list, and are given only where an element's atoms differ by 0.05 e or more.", "A Bader charge is not an oxidation state: in a salt it's usually smaller, and in an alloy it also counts how the atoms share the space.", "Our own script averages the atoms' charges, and gives any maximum of the density on a bond between two like atoms of a non-metal or metalloid to those atoms.", "The remaining notes are on the crystal's structure and ground state.", "The gap in r²SCAN is typically 20 to 30% too narrow, by our tests."], "values": {"mean_charges_e": {"Ba": 1.54, "La": 1.95, "In": 1.34, "S": -1.16}, "charges_of_unlike_sites_e": {"S1": -1.29, "S2": -1.03, "S3": -1.22, "S4": -1.18}, "mean_basin_volumes_Å3": {"Ba": 26.8, "La": 20.9, "In": 16.8, "S": 28.1}}, "structure": {"cell": {"a": 11.678, "b": 12.505, "c": 4.09}, "sites": [["Ba", "2a", 0, 0, 0], ["La", "4g", 0.1195, 0.3551, 0], ["In", "4h", 0.2087, 0.6212, 0.5], ["S", "2d", 0, 0.5, 0.5], ["S", "4g", 0.1402, 0.7141, 0], ["S", "4h", 0.0861, 0.1944, 0.5], ["S", "4h", 0.2136, 0.9373, 0.5]], "relaxed_in": "r²SCAN", "starting_structure": "a calculated one from the Open Quantum Materials Database"}, "ground_state": {"method": "r²SCAN", "program": "our DFT code", "energy_above_hull_meV_per_atom": 0, "magnetic_order": "none"}, "run_times": {"this_property": ["Our DFT code, r²SCAN single point with Bader charges (24 atoms, 84 k-points): 26 s on 16 vCPUs (AMD EPYC)."]}}